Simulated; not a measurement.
{"formula": "IrPtGe2", "space_group": "Pmc2_1", "property": "Bader charges", "method": {"name": "r²SCAN, with Bader's analysis of the density", "program": "our DFT code", "known_error": "In our tests on over 100 crystals, our DFT code's and VASP's mean charges of an element differed by 0.01 e in the median, and by about 0.3 e at most, in perchlorates, where our DFT code's match a calculation with all the electrons."}, "notes": ["A Bader charge is not an oxidation state: in a salt it's usually smaller, and in an alloy it also counts how the atoms share the space.", "Our own script averages the atoms' charges, and gives any maximum of the density on a bond between two like atoms of a non-metal or metalloid to those atoms.", "Electrons between the atoms, as in an electride, count as an atom's unless the density has a maximum there.", "The values leave out spin–orbit coupling."], "values": {"mean_charges_e": {"Ir": -0.63, "Pt": -0.64, "Ge": 0.63}, "mean_basin_volumes_Å3": {"Ir": 18.4, "Pt": 19.1, "Ge": 13.1}}, "structure": {"cell": {"a": 3.682, "b": 6.225, "c": 5.566}, "sites": [["Ir", "2a", 0, 0.0463, 0], ["Pt", "2b", 0.5, 0.4464, 0.008], ["Ge", "2a", 0, 0.3267, 0.6867], ["Ge", "2b", 0.5, 0.1555, 0.3098]], "relaxed_in": "r²SCAN", "starting_structure": "a calculated one from the Open Quantum Materials Database"}, "ground_state": {"method": "r²SCAN", "program": "our DFT code", "energy_above_hull_meV_per_atom": 0, "magnetic_order": "none"}, "run_times": {"this_property": ["Our DFT code, r²SCAN single point with Bader charges (8 atoms, 700 k-points): 52 s on 4 vCPUs (AMD EPYC)."]}}